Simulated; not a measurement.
{"reaction": "[HfF(H₂O)₇]³⁺ + F⁻ ⇌ [HfF₂(H₂O)₆]²⁺ + H₂O", "what": "Binding of F⁻, to give Hf(IV) with 2 × fluoride, at a net charge of +2", "ligand": {"name": "fluoride", "as_a_neutral_molecule": "HF", "SMILES_without_its_movable_protons,_and_with_its_donors_numbered": "[F-:1]"}, "about": "An equilibrium in water at 25 °C and infinite dilution, of the sort that decides what wet etches, cleans and polishes dissolve and keep in solution. A complex here has one central atom, and is given in its lowest form found, with whatever number of bound waters that has. Ions and ligands are crossed to fill series, so many of these species would really precipitate, polymerise or react further, or form too slowly to be seen, and none of that is considered.", "series": ["Binding of F⁻, to give M(IV) with 2 × fluoride, at a net charge of +2", "Binding of L, with a charge of −1, to give Hf(IV) with 2 × L, at a net charge of +2", "Binding of F⁻, to give Hf(IV) with n × fluoride, at a net charge of +4 − n"], "method": {"solvent": "There are two models of the water, both inside a continuum. The fuller one gives each solute 12 explicit outer waters, beyond any that are bound to its centre. The other has no outer waters. The continuum has no hydrogen bonds, and hydrates small or highly charged ions too weakly, so without outer waters a reaction that neutralises charge is often too favourable by many powers of ten.", "structures": "The learned potential OrbMol-v2, with a cheap continuum and corrections from DFT, searched the number of bound waters, the donors, the protons' places, the shape and the conformation. The lowest forms were then relaxed in B3LYP-D4 by PySCF, in C-PCM water with SMD's radii, with def2-SVP on H to F, def2-TZVP on heavier atoms (less the main groups' f functions), and diffuse functions on N, chalcogens and halogens. They were ranked by their free energy in ωB97M-V, the main method, less 8 kJ/mol for each bound water, which is our estimate of its gain from outer waters. The lowest was given outer waters, as were any close second and any likely form with one or two more bound waters, which may last only among outer ones. The lowest of those was then taken, by that method and the potential's vibrations, or by DFT's own where those were in doubt. It's used in every method. The model with no outer waters uses the form from which that cluster was begun, which needn't be its own lowest. Except under its clusters, a species is described below as it is with no outer waters.", "outer_waters": "The learned potential searched about 250 arrangements of the outer waters on that form, and B3LYP-D4 relaxed the whole of the likeliest cluster in which the solute keeps its protons and ligands. Its vibrations are from one-sided differences of DFT's forces, less the potential's estimate of their anharmonic error. A solute X has the chemical potential of X(H₂O)₁₂, less that of (H₂O)₁₂ at a twelfth of the liquid's concentration. One minimum so stands for the liquid's many arrangements. Bound waters may come off as it relaxes, which leaves more than 12 outer ones, and those further ones are subtracted at water's own chemical potential. The solute's conformation isn't searched again among the waters, so it may keep an inner hydrogen bond that they would really open. A free ligand, or an ion with only water's ligands, usually has the mean of two or three independent searches. Any CCSD(T) value with outer waters is ωB97M-V's, plus what CCSD(T) changes in the reaction without them, in which each proton is for this counted as H₃O⁺ less H₂O. There is none if a species has another form among the waters.", "free_energies": "All methods share the terms for nuclear motion: a rigid rotor with B3LYP-D4's unscaled harmonic vibrations, from differences of its forces, with Grimme's free-rotor entropy for modes under about 100 cm⁻¹. Small imaginary wavenumbers, which waters' nearly free turns often give, count as real. The terms include the spin's multiplicity and the symmetry number, which for a complex and its clusters is that of its donors on the nearest ideal polyhedron, halved if it's chiral and its ligand isn't. A linear complex has the whole molecule's, if that is larger. Other forms, conformers and orbital degeneracy aren't counted. Solutes are at 1 mol/L, and water is the pure liquid.", "stand_ins": "So it searched again, with a closed-shell element standing in for the centre, for the outer waters of [HfF(H₂O)₇]³⁺, and for the outer waters of [HfF₂(H₂O)₆]²⁺. DFT relaxed both results with the real element, and the second was taken if it was clearly lower or a new form.", "energies": "Final energies are single points by PySCF, in the def2-TZVPD basis with density fitting, in SMD's continuum of water at 25 °C, with SMD18's radii for Br and I and at least 2 Å for each metal. Elements past Kr have def2's scalar-relativistic core potentials, and there is no other relativity, no spin–orbit coupling and no counterpoise correction. The second continuum is C-PCM, with 1.2 times the van der Waals radii (1.32 Å for H, and at least 2.4 Å for metals) and no surface tensions. The values in a vacuum are on the same structures. There most ions with two or more negative charges don't bind their last electrons, which only the basis holds in. CCSD(T) is a composite estimate of its basis limit in a vacuum, with ωB97M-V's solvation energy added: Hartree–Fock in quadruple zeta, MP2's correlation extrapolated from triple and quadruple zeta (both by PySCF), and Psi4's DLPNO-CCSD(T) less its local MP2 in triple zeta, with its normal cut-offs, but for a tight one on pairs and looser ones on triples. The bases are jun-cc-pV(n+d)Z for H, B to F and Al to Cl, cc-pwCVnZ for the d block, and aug-cc-pwCVnZ less its highest diffuse shell for the heavier p block, with core potentials from Cu on. The d block's outer cores and the heavier p block's d shells are correlated, and other cores are frozen. On 14 small reactions of ours, the local approximation was 0.014 eV (0.6% of their mean size) from canonical CCSD(T) on average, and at most 0.04 eV (3%), and bound every complex a little too weakly.", "water": "With outer waters, a water molecule's chemical potential is the step from (H₂O)₁₂ to (H₂O)₁₃, by the means of about 16 searches of each. Without them, it's that of one molecule in the continuum, at 55.34 mol/L.", "properties": "Charges, spins and Wiberg's bond orders are of ωB97M-V's orbitals in SMD, in intrinsic atomic orbitals that are built on the free atoms' Hartree–Fock orbitals. The frontier levels are that calculation's too, where the lowest empty one is often a diffuse state, and the dipole is about the centre of mass.", "tests": "Of 464 species that were searched again with twice the starts, 13 came out over 14 kJ/mol lower with outer waters, which is 2.5 powers of ten in a constant, and 13 as much higher. The largest fall was 25 kJ/mol. Of 925 searches of outer waters on ions that had several, 1 ended over 25 kJ/mol above their middle one, or the lower of two. Such a stray is left out, but wouldn't be noticed in a complex with a ligand, which nearly always has only one. In 189 reactions with no outer waters, ωB97M-V/def2-QZVPPD was 2.9 kJ/mol from the main method on average (4.2% of their free energies' mean size). In 189 reactions with no outer waters, ωB97M-V by Psi4 was 0.9 kJ/mol from the main method on average (1.3% of their free energies' mean size).", "runs": "The runs below include those on rival forms, whose warnings needn't apply to the forms that are used."}, "results": [{"model": "with 12 outer waters", "equation": "[HfF(H₂O)₇]³⁺ + F⁻ ⇌ [HfF₂(H₂O)₆]²⁺ + H₂O", "known_error": "Against 553 binding constants that were measured, or follow from measured constants, ωB97M-V's values with 12 outer waters were 2.5 powers of ten off on average (50% of their mean size), with a mean error of +1.8. The other methods' average misses were: PBE0-D3(BJ) 3.3, r²SCAN-D4 2.9, CCSD(T) 2.5 (on 131). Between like-charged cases that differ only in the ion or the ligand, the 2741 changes were off by 67% of their measured mean size, and 92% of the 1754 of a power of ten or more had the right sign. Within one oxidation state, the 2708 changes were off by 67% of their measured mean size, and 92% of the 1736 of a power of ten or more had the right sign. The check of ωB97M-V, whose marks were 2 powers of ten, 50% and 85%, was missed. For the 270 with a ligand that we class, like this one, as binding by one donor, the mean error was +0.3, with a standard deviation of 1.9. For the 51 with this case's charges, the mean error was +0.3, with a standard deviation of 2.1. For the 44 with this ligand, the mean error was +0.1, with a standard deviation of 1.5. Too few have this ion to give an error for those.", "scatter": "Independent searches of one solute's outer waters scatter by about 6 kJ/mol, which here is a standard deviation of about 1.5 in the value.", "log₁₀ K of binding": {"ωB97M-V": 5.4, "PBE0-D3(BJ)": 4.2, "r²SCAN-D4": 4.7, "CCSD(T)": 7.9}, "agreement": "The 4 methods agree in sign, and span 3.7, or 69% of ωB97M-V's value. They share the structures and the model of the water, whose errors aren't in that spread."}, {"model": "with no outer waters", "equation": "[HfF(H₂O)₇]³⁺ + F⁻ ⇌ [HfF₂(H₂O)₆]²⁺ + H₂O", "known_error": "Against 553 binding constants that were measured, or follow from measured constants, ωB97M-V's values with no outer waters were 9.3 powers of ten off on average (185% of their mean size), with a mean error of +9.3. The other methods' average misses were: PBE0-D3(BJ) 10.0, r²SCAN-D4 10.1, LC-ωPBE-D3(BJ) 10.4, CCSD(T) 9.1 (on 188). Between like-charged cases that differ only in the ion or the ligand, the 2741 changes were off by 121% of their measured mean size, and 93% of the 1754 of a power of ten or more had the right sign. Within one oxidation state, the 2708 changes were off by 120% of their measured mean size, and 93% of the 1736 of a power of ten or more had the right sign. The check of ωB97M-V, whose marks were 2 powers of ten, 50% and 85%, was missed. For the 270 with a ligand that we class, like this one, as binding by one donor, the mean error was +6.9, with a standard deviation of 5.1. For the 51 with this case's charges, the mean error was +10.5, with a standard deviation of 5.4. For the 44 with this ligand, the mean error was +14.4, with a standard deviation of 3.7. Too few have this ion to give an error for those.", "log₁₀ K of binding": {"ωB97M-V": 27.0, "PBE0-D3(BJ)": 27.2, "r²SCAN-D4": 28.5, "LC-ωPBE-D3(BJ)": 26.2, "CCSD(T)": 29.5}, "agreement": "The 5 methods agree in sign, and span 3.3, or 12% of ωB97M-V's value. They share the structures and the model of the water, whose errors aren't in that spread.", "in_another_continuum": {"ωB97M-V in C-PCM": 34.0}}], "free_energy's_parts_kJ_per_mol": {"ωB97M-V energy in a vacuum": -1401.2, "ωB97M-V SMD solvation": 1255.3, "B3LYP-D4 nuclear motion, with spin and symmetry": -8.4, "total with no outer waters": -154.4, "ωB97M-V change to the model with outer waters": 123.3, "total with 12 outer waters": -31.0}, "species": [{"species": "[HfF(H₂O)₇]³⁺", "spin": "singlet", "coordination_number": 8, "shape": "dodecahedral", "bonds_to_the_centre": [{"donor": "F", "B3LYP-D4_lengths_Å": [1.963], "ωB97M-V_bond_orders": [0.74]}, {"donor": "H₂O", "B3LYP-D4_lengths_Å": [2.22, 2.226, 2.238, 2.249, 2.269, 2.276, 2.311], "ωB97M-V_bond_orders": [0.42, 0.42, 0.4, 0.4, 0.38, 0.38, 0.34]}], "ωB97M-V_charges_e": {"Hf": 1.88, "F": -0.54, "H₂O, on average": 0.24}, "most_positive_proton": {"on": "O", "ωB97M-V_charge_e": 0.455, "B3LYP-D4_bond_length_Å": 0.973}, "ωB97M-V_levels_eV": {"highest filled": -12.964, "lowest empty": 0.251}, "ωB97M-V_dipole_D": 15.13, "ωB97M-V_SMD_solvation_energy_kJ_per_mol": -1963.6, "CCSD_T1_diagnostic": 0.0126, "B3LYP-D4_zero_point_energy_kJ_per_mol": 468.1, "symmetry_number": 1, "searched": {"relaxations by the learned potential": 264, "constitutions ranked by DFT": 13, "forms that DFT began to relax": 6}, "other_forms": [{"form": "[HfF(H₂O)₈]³⁺", "spin": "singlet", "shape": "tricapped trigonal prismatic", "donors": {"F": 1, "H₂O": 8}, "free_energy_above_it_with_no_outer_waters_kJ_per_mol": {"ωB97M-V": 23.5, "PBE0-D3(BJ)": 30.1, "r²SCAN-D4": 21.9, "LC-ωPBE-D3(BJ)": 31.3}}, {"form": "[HfF(H₂O)₆]³⁺", "spin": "singlet", "shape": "pentagonal bipyramidal", "donors": {"F": 1, "H₂O": 6}, "free_energy_above_it_with_no_outer_waters_kJ_per_mol": {"ωB97M-V": 14.0, "PBE0-D3(BJ)": 8.9, "r²SCAN-D4": 16.5, "LC-ωPBE-D3(BJ)": 7.4}}], "its_clusters_with_outer_waters": [{"hydrogen_bonds_given_to_the_outer_waters": 12, "hydrogen_bonds_taken_from_them": 1, "ωB97M-V_charge_on_them_e": 0.95, "B3LYP-D4_bonds_to_the_centre_Å": {"F": [1.996], "H₂O": [2.197, 2.203, 2.251, 2.253, 2.259, 2.282, 2.301]}, "ωB97M-V_chemical_potential_less_that_with_no_outer_waters_kJ_per_mol": -89.1}]}, {"species": "F⁻", "spin": "singlet", "ωB97M-V_most_negative_donor's_charge_e": -1.0, "ωB97M-V_levels_eV": {"highest filled": -10.196, "lowest empty": 3.901}, "ωB97M-V_dipole_D": 0.0, "ωB97M-V_SMD_solvation_energy_kJ_per_mol": -358.7, "CCSD_T1_diagnostic": 0.0207, "B3LYP-D4_zero_point_energy_kJ_per_mol": 0.0, "symmetry_number": 1, "its_clusters_with_outer_waters": [{"hydrogen_bonds_given_to_the_outer_waters": 0, "hydrogen_bonds_taken_from_them": 5, "ωB97M-V_charge_on_them_e": -0.36, "ωB97M-V_chemical_potential_less_that_with_no_outer_waters_kJ_per_mol": -73.5}, {"hydrogen_bonds_given_to_the_outer_waters": 0, "hydrogen_bonds_taken_from_them": 4, "ωB97M-V_charge_on_them_e": -0.35, "ωB97M-V_chemical_potential_less_that_with_no_outer_waters_kJ_per_mol": -68.4}, {"hydrogen_bonds_given_to_the_outer_waters": 0, "hydrogen_bonds_taken_from_them": 4, "ωB97M-V_charge_on_them_e": -0.33, "ωB97M-V_chemical_potential_less_that_with_no_outer_waters_kJ_per_mol": -70.5}]}, {"species": "[HfF₂(H₂O)₆]²⁺", "spin": "singlet", "coordination_number": 8, "shape": "dodecahedral", "bonds_to_the_centre": [{"donor": "F", "B3LYP-D4_lengths_Å": [1.975, 1.975], "ωB97M-V_bond_orders": [0.71, 0.7]}, {"donor": "H₂O", "B3LYP-D4_lengths_Å": [2.26, 2.268, 2.285, 2.289, 2.328, 2.334], "ωB97M-V_bond_orders": [0.37, 0.37, 0.36, 0.36, 0.32, 0.31]}], "ωB97M-V_charges_e": {"Hf": 1.85, "F, on average": -0.56, "H₂O, on average": 0.21}, "most_positive_proton": {"on": "O", "ωB97M-V_charge_e": 0.449, "B3LYP-D4_bond_length_Å": 0.972}, "ωB97M-V_levels_eV": {"highest filled": -12.777, "lowest empty": 0.356}, "ωB97M-V_dipole_D": 19.02, "ωB97M-V_SMD_solvation_energy_kJ_per_mol": -1036.2, "CCSD_T1_diagnostic": 0.0135, "B3LYP-D4_zero_point_energy_kJ_per_mol": 403.3, "symmetry_number": 1.0, "searched": {"relaxations by the learned potential": 264, "constitutions ranked by DFT": 17, "forms that DFT began to relax": 6}, "other_forms": [{"form": "[HfF₂(H₂O)₅]²⁺", "spin": "singlet", "shape": "capped trigonal prismatic", "donors": {"F": 2, "H₂O": 5}, "free_energy_above_it_with_no_outer_waters_kJ_per_mol": {"ωB97M-V": 6.1, "PBE0-D3(BJ)": -1.0, "r²SCAN-D4": 6.5, "LC-ωPBE-D3(BJ)": -0.7}}], "B3LYP-D4_harmonic_wavenumbers_cm⁻¹": "39 86 113 128 139 143 171 175 182 192 200 210 211 222 232 234 247 259 265 289 303 312 316 321 331 364 385 390 394 422 439 514 546 603 614 625 640 676 695 1552 1556 1583 1585 1597 1602 3734 3735 3738 3740 3741 3743 3814 3814 3817 3818 3818 3819", "B3LYP-D4_atoms_Å": "Hf 0.000 0.000 0.000; F 1.157 -0.429 -1.542; F 0.448 -1.482 1.226; O -1.646 0.934 -1.251; O 2.051 0.478 0.896; O -2.007 -0.561 1.039; O -0.987 -1.738 -1.107; O 0.766 2.056 -0.796; O -0.406 1.516 1.626; H -2.495 0.481 -1.384; H -1.836 1.885 -1.189; H 2.223 0.211 1.814; H 2.394 1.381 0.789; H -2.755 0.059 1.024; H -1.947 -0.903 1.946; H -1.909 -1.956 -0.891; H -0.900 -1.774 -2.074; H 0.959 2.096 -1.747; H 0.284 2.871 -0.577; H 0.198 2.255 1.810; H -1.305 1.821 1.833", "its_clusters_with_outer_waters": [{"hydrogen_bonds_given_to_the_outer_waters": 11, "hydrogen_bonds_taken_from_them": 1, "ωB97M-V_charge_on_them_e": 0.78, "B3LYP-D4_bonds_to_the_centre_Å": {"F": [1.996, 1.999], "H₂O": [2.217, 2.272, 2.274, 2.292, 2.317, 2.365]}, "ωB97M-V_chemical_potential_less_that_with_no_outer_waters_kJ_per_mol": -45.6}], "the_first_cluster's_B3LYP-D4_atoms_Å": "Hf 0.000 0.000 0.000; F 0.983 -0.485 -1.672; F 0.195 -1.800 0.841; O -1.426 1.453 -0.877; O 2.123 -0.122 0.854; O -1.912 -0.310 1.270; O -1.445 -1.217 -1.262; O 1.218 1.906 -0.692; O 0.104 1.430 1.765; H -2.406 1.285 -0.984; H -1.278 2.423 -0.756; H 2.157 -0.573 1.748; H 2.537 0.752 1.013; H -2.577 0.416 1.358; H -1.669 -0.563 2.188; H -2.354 -1.395 -0.928; H -1.557 -0.911 -2.204; H 1.444 1.850 -1.633; H 0.764 2.771 -0.564; H 0.977 1.883 1.910; H -0.601 2.119 1.905; O -4.095 -1.660 -0.635; H -4.357 -1.884 0.272; H -4.548 -2.305 -1.202; O -1.766 -0.340 -3.778; H -2.558 0.234 -3.887; H -1.867 -1.040 -4.441; O -0.582 -0.532 3.703; H -0.919 -0.273 4.573; H -0.268 0.297 3.286; O 2.192 -1.111 3.358; H 1.236 -1.139 3.573; H 2.506 -0.319 3.848; O -0.578 3.948 -0.287; H -0.794 4.774 -0.743; H -1.003 3.985 0.602; O 2.773 1.335 4.606; H 3.408 1.532 5.311; H 1.905 1.706 4.902; O -4.034 1.053 -1.199; H -4.145 1.222 -2.162; H -4.163 0.086 -1.074; O 2.614 2.320 2.086; H 2.894 3.236 1.946; H 2.839 2.087 3.019; O -3.794 1.697 1.446; H -4.083 1.660 0.508; H -4.586 1.540 1.982; O 0.304 2.438 5.094; H -0.298 1.889 5.621; H -0.107 2.471 4.215; O -1.742 3.335 2.092; H -1.832 3.781 2.947; H -2.590 2.852 1.928; O -3.988 1.364 -3.941; H -3.784 2.248 -4.288; H -4.743 1.055 -4.468"}], "run_times": ["a search by a learned potential (OrbMol-v2, with a cheap continuum), with single points by B3LYP-D4 in C-PCM water in PySCF, 3 runs (3 to 26 atoms): 18 to 258 s each on 8 vCPUs (AMD EPYC, Intel Xeon).", "relaxation of the likeliest forms by B3LYP-D4 in C-PCM water, in PySCF, 2 runs (24 to 26 atoms): 602 to 1,041 s each on 8 vCPUs (AMD EPYC).", "a search by a learned potential (OrbMol-v2, with a cheap continuum), with single points and forces by B3LYP-D4 in C-PCM water in PySCF, 2 runs (24 to 26 atoms): 285 to 351 s each on 8 vCPUs (AMD EPYC, Intel Xeon).", "relaxation of the likeliest forms by B3LYP-D4 in C-PCM water, in PySCF (3 atoms): 17 s on 4 vCPUs (AMD EPYC).", "vibrations by B3LYP-D4 in C-PCM water, in PySCF (3 atoms): 5 s on 4 vCPUs (AMD EPYC).", "def2-TZVPD single points in PySCF, in four functionals in SMD water, and in ωB97M-V also in C-PCM and a vacuum, 10 runs (1 to 26 atoms): 8 to 942 s each on 4 vCPUs (AMD EPYC, Intel Xeon).", "vibrations by B3LYP-D4 in C-PCM water, in PySCF, 5 runs (18 to 26 atoms): 259 to 799 s each on 16 vCPUs (AMD EPYC, Intel Xeon).", "a search of outer waters by a learned potential (OrbMol-v2, with a cheap continuum), 5 runs (37 to 59 atoms): 409 to 1,179 s each on 32 vCPUs (AMD EPYC).", "relaxation with outer waters by B3LYP-D4 in C-PCM water, in PySCF, 7 runs (37 to 59 atoms): 219 to 1,507 s each on 16 vCPUs (AMD EPYC, Intel Xeon).", "a search of outer waters by a learned potential (OrbMol-v2, with a cheap continuum), with a closed-shell stand-in for the centre, 2 runs (57 to 59 atoms): 1,729 to 1,942 s each on 32 vCPUs (AMD EPYC).", "vibrations with outer waters by B3LYP-D4 in C-PCM water, in PySCF, 9 runs (37 to 59 atoms): 590 to 2,101 s each on 32 vCPUs (AMD EPYC, Intel Xeon).", "def2-TZVPD single points in PySCF, in three functionals in SMD water, 2 runs (57 to 59 atoms): 697 to 1,017 s each on 32 vCPUs (AMD EPYC, Intel Xeon).", "single point by B3LYP-D4 in C-PCM water, in PySCF (1 atoms): 10 s on 4 vCPUs (AMD EPYC).", "def2-TZVPD single points in PySCF, in three functionals in SMD water, 3 runs (37 atoms): 510 to 528 s each on 8 vCPUs (AMD EPYC)."]}